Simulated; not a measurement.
{"formula": "C16H8Br2F4N2", "space_group": "P-1", "property": "spin–orbit splittings at the band edges", "method": {"name": "r²SCAN with spin–orbit coupling", "program": "dft", "known_error": "In our tests on 11 semiconductors with no atom heavier than tellurium, r²SCAN's split-off energies were typically 5% under the measured ones (in Carrier and Wei, arXiv:cond-mat/0403409), while its gaps are usually too narrow, and its spin splittings have had only one test against measurement (Sakano et al., arXiv:1205.3005)."}, "notes": ["The bands, and so the gap, were made self-consistent with spin–orbit coupling, with no atom moved.", "The crystal has an inversion, which with time reversal keeps every level twofold, so no band's spins are split.", "Coordinates of k are in the reciprocal axes of the conventional cell.", "The remaining notes are on the crystal's structure and ground state.", "In a crystal of molecules, the gap in r²SCAN+rVV10 was typically 35 to 45% narrower than by G₀W₀ in our tests."], "structure": {"cell": {"a": 6.712, "b": 7.54, "c": 8.591, "alpha": 108.36, "beta": 96.68, "gamma": 108.71}, "sites": [["C", "2i", 0.004, 0.095, 0.3865], ["C", "2i", 0.1074, 0.1117, 0.6676], ["C", "2i", 0.1126, 0.2093, 0.5547], ["C", "2i", 0.2548, 0.6718, 0.1502], ["C", "2i", 0.2634, 0.8059, 0.0691], ["C", "2i", 0.3468, 0.7477, 0.3222], ["C", "2i", 0.3691, 0.0113, 0.1643], ["C", "2i", 0.4497, 0.9564, 0.408], ["H", "2i", 0.1781, 0.5102, 0.0806], ["H", "2i", 0.1928, 0.7541, 0.9354], ["H", "2i", 0.3417, 0.6486, 0.3902], ["H", "2i", 0.3796, 0.1207, 0.1049], ["N", "2i", 0.4625, 0.0863, 0.3289], ["Br", "2i", 0.2681, 0.4869, 0.6224], ["F", "2i", 0.0078, 0.1821, 0.2732], ["F", "2i", 0.2107, 0.2148, 0.8301]], "relaxed_in": "r²SCAN+rVV10", "starting_structure": "a measured one from the Crystallography Open Database"}, "values": {"r²SCAN_gap_without_the_coupling_eV": 3.39, "r²SCAN_gap_with_the_coupling_eV": 3.39, "valence_top_at": "zone-boundary point k = (0, 0, 0.5)", "conduction_bottom_at": "Γ", "valence_spin_splitting_meV": 0, "valence_spin_splitting_coefficient_α_eV_Å": 0, "conduction_spin_splitting_meV": 0, "conduction_spin_splitting_coefficient_α_eV_Å": 0}, "ground_state": {"method": "r²SCAN+rVV10", "program": "dft", "energy_above_hull_meV_per_atom": 350, "magnetic_order": "none"}, "notes_on_the_results": {"notes": ["Without the coupling, neither edge is a threefold level that lies clear of the other bands, so no split-off energy is given."]}, "run_times": {"this_property": ["r²SCAN single point, 2 runs (32 atoms): 5 s (36 k-points) and 13 s (120 k-points) on 16 vCPUs (AMD EPYC).", "r²SCAN single point with band energies, 3 runs (32 atoms, 36 k-points): from 8 s (bands at 124 k-points) to 11 s (bands at 30 k-points) on 16 vCPUs (AMD EPYC), summing to 28 s.", "r²SCAN+SOC single point with band energies (32 atoms, 36 k-points, with a search for the band edges over many further k-points): 16 s on 16 vCPUs (AMD EPYC).", "Together these used 17 vCPU-minutes."]}}